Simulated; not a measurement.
{"formula": "HfZr2Au", "space_group": "P4/mmm", "property": "Bader charges", "method": {"name": "r²SCAN, with Bader's analysis of the density", "program": "our DFT code", "known_error": "In our tests on over 100 crystals, our DFT code's and VASP's mean charges of an element differed by 0.01 e in the median, and by about 0.3 e at most, in perchlorates, where our DFT code's match a calculation with all the electrons."}, "notes": ["A Bader charge is not an oxidation state: in a salt it's usually smaller, and in an alloy it also counts how the atoms share the space.", "Our own script averages the atoms' charges, and gives any maximum of the density on a bond between two like atoms of a non-metal or metalloid to those atoms.", "Electrons between the atoms, as in an electride, count as an atom's unless the density has a maximum there.", "The values leave out spin–orbit coupling."], "structure": {"cell": {"a": 3.213, "c": 8.246}, "sites": [["Hf", "1a", 0, 0, 0], ["Zr", "2h", 0.5, 0.5, 0.2644], ["Au", "1b", 0, 0, 0.5]], "relaxed_in": "r²SCAN", "starting_structure": "a calculated one from the Alexandria database"}, "values": {"mean_charges_e": {"Hf": 0.16, "Zr": 0.63, "Au": -1.42}, "mean_basin_volumes_Å3": {"Hf": 21.8, "Zr": 19.1, "Au": 25.1}}, "ground_state": {"method": "r²SCAN", "program": "our DFT code", "energy_above_hull_meV_per_atom": 36, "magnetic_order": "none"}, "run_times": {"this_property": ["Our DFT code, r²SCAN single point with Bader charges (4 atoms, 2,560 k-points): 24 s on 4 vCPUs (AMD EPYC)."]}}